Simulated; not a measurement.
{"series": "Core levels after a step on several surfaces: HfCp(NMe₂)₃ binds at X–H and loses Cp as CpH", "what_changes": "the surface", "about": "These values are gathered from the members' own records, and the series may have further members that aren't given here. A pair of members is compared in the methods that have both. The methods disagree on it if two put it in opposite orders, each by more than any stated margin, and it's otherwise too close to tell if one is within that margin. Signs are counted likewise. A percentage is null where the mean size is within the margin. Agreement between methods doesn't show that they're right.", "quantities": [{"quantity": "Hf 4f7/2 binding energy from the clean face's vacuum level, in eV", "methods_and_checks": ["Plane-wave PAW DFT in VASP 6.6.1, as the difference of total energies with and without a core hole, corrected on a surface for the hole's periodic images. Each functional takes the same structure, which r²SCAN+rVV10 in our DFT code relaxed, mostly from a learned potential's proposal. Each element's binding energies are tied to one measured line, so the functionals' agreement on their size shows little, and it's their changes between members that test them. The runs have a frozen core, and on our test molecules r²SCAN's 2p shifts of Al, Si, P and S were on average 6 to 7% larger than all-electron PySCF's, by up to 0.6 eV, and some metals' were off by as large a share or more. A small shift whose initial- and final-state parts nearly cancel can be off by a larger one. A member with unlike atoms of an element gives the sort that its note names. Unless the quantity names an element, that atom can be of another element from one member to the next, as the one that binds comes first. Outside metals each face has its own zero, its vacuum level, so a change of binding energy between faces includes that of their potentials, and spectra wouldn't show it as it stands. Members can differ in their site and coverage, and their own records have the known errors."], "members": [{"member": "hydroxylated monoclinic HfO₂(-111), with 2.3 terminal OH and 2.3 bridging OH per nm²", "note": "4f7/2 of Hf in C6H18HfN3, bonded to 3 N, and to 2 O of the surface; its sort is unchecked against measurements", "r²SCAN": 20.61, "HSE06": 20.6, "PBEsol": 20.3}, {"member": "α-cristobalite SiO₂(101) with 4.9 single silanols per nm²", "note": "4f7/2 of Hf in C6H18HfN3, bonded to 3 N, and to 2 O of the surface; its own record has a doubt; its sort is unchecked against measurements", "r²SCAN": 21.03, "HSE06": 21.04, "PBEsol": 20.72}, {"member": "β-Si₃N₄(0001) with 6.0 NH₂ and 6.0 NH per nm²", "note": "4f7/2 of Hf in C6H18HfN3, bonded to 3 N, and to 2 N of the surface; its sort is unchecked against measurements", "r²SCAN": 19.17, "HSE06": 19.16, "PBEsol": 18.85}], "agreement": {"margin": 0.1, "all methods": {"on_each_member's_sign": {"agree": 3, "disagree": 0}, "on_each_pair's_order": {"agree": 3, "disagree": 0}}, "HSE06 against r²SCAN": {"on_each_member's_sign": {"agree": 3, "disagree": 0}, "on_each_pair's_order": {"agree": 3, "disagree": 0}, "mean_difference": -0.00333, "mean_absolute_difference_as_percent_of_the_mean_size": 0.0, "mean_absolute_difference_in_changes_between_members_as_percent_of_their_mean_size": 1.1}, "PBEsol against r²SCAN": {"on_each_member's_sign": {"agree": 3, "disagree": 0}, "on_each_pair's_order": {"agree": 3, "disagree": 0}, "mean_difference": -0.313, "mean_absolute_difference_as_percent_of_the_mean_size": 1.5, "mean_absolute_difference_in_changes_between_members_as_percent_of_their_mean_size": 0.5}}}, {"quantity": "N 1s binding energy from the clean face's vacuum level, in eV", "methods_and_checks": ["Plane-wave PAW DFT in VASP 6.6.1, as the difference of total energies with and without a core hole, corrected on a surface for the hole's periodic images. Each functional takes the same structure, which r²SCAN+rVV10 in our DFT code relaxed, mostly from a learned potential's proposal. Each element's binding energies are tied to one measured line, so the functionals' agreement on their size shows little, and it's their changes between members that test them. The runs have a frozen core, and on our test molecules r²SCAN's 2p shifts of Al, Si, P and S were on average 6 to 7% larger than all-electron PySCF's, by up to 0.6 eV, and some metals' were off by as large a share or more. A small shift whose initial- and final-state parts nearly cancel can be off by a larger one. A member with unlike atoms of an element gives the sort that its note names. Unless the quantity names an element, that atom can be of another element from one member to the next, as the one that binds comes first. Outside metals each face has its own zero, its vacuum level, so a change of binding energy between faces includes that of their potentials, and spectra wouldn't show it as it stands. Members can differ in their site and coverage, and their own records have the known errors."], "members": [{"member": "hydroxylated monoclinic HfO₂(-111), with 2.3 terminal OH and 2.3 bridging OH per nm²", "note": "1s of N in C6H18HfN3, bonded to 2 C and Hf, and to Hf of the surface; its sort is unchecked against measurements", "r²SCAN": 403.09, "HSE06": 403.19, "PBEsol": 403.23}, {"member": "α-cristobalite SiO₂(101) with 4.9 single silanols per nm²", "note": "1s of N in C6H18HfN3, bonded to 2 C and Hf; its own record has a doubt; its sort is unchecked against measurements", "r²SCAN": 403.12, "HSE06": 403.16, "PBEsol": 403.3}, {"member": "β-Si₃N₄(0001) with 6.0 NH₂ and 6.0 NH per nm²", "note": "1s of N in C6H18HfN3, bonded to 2 C and Hf; its sort is unchecked against measurements", "r²SCAN": 401.34, "HSE06": 401.37, "PBEsol": 401.51}], "agreement": {"margin": 0.1, "all methods": {"on_each_member's_sign": {"agree": 3, "disagree": 0}, "on_each_pair's_order": {"agree": 2, "disagree": 0, "too_close_to_tell": 1}}, "HSE06 against r²SCAN": {"on_each_member's_sign": {"agree": 3, "disagree": 0}, "on_each_pair's_order": {"agree": 2, "disagree": 0, "too_close_to_tell": 1}, "mean_difference": 0.0567, "mean_absolute_difference_as_percent_of_the_mean_size": 0.0, "mean_absolute_difference_in_changes_between_members_as_percent_of_their_mean_size": 3.9}, "PBEsol against r²SCAN": {"on_each_member's_sign": {"agree": 3, "disagree": 0}, "on_each_pair's_order": {"agree": 2, "disagree": 0, "too_close_to_tell": 1}, "mean_difference": 0.163, "mean_absolute_difference_as_percent_of_the_mean_size": 0.0, "mean_absolute_difference_in_changes_between_members_as_percent_of_their_mean_size": 2.2}}}, {"quantity": "C 1s binding energy from the clean face's vacuum level, in eV", "methods_and_checks": ["Plane-wave PAW DFT in VASP 6.6.1, as the difference of total energies with and without a core hole, corrected on a surface for the hole's periodic images. Each functional takes the same structure, which r²SCAN+rVV10 in our DFT code relaxed, mostly from a learned potential's proposal. Each element's binding energies are tied to one measured line, so the functionals' agreement on their size shows little, and it's their changes between members that test them. The runs have a frozen core, and on our test molecules r²SCAN's 2p shifts of Al, Si, P and S were on average 6 to 7% larger than all-electron PySCF's, by up to 0.6 eV, and some metals' were off by as large a share or more. A small shift whose initial- and final-state parts nearly cancel can be off by a larger one. A member with unlike atoms of an element gives the sort that its note names. Unless the quantity names an element, that atom can be of another element from one member to the next, as the one that binds comes first. Outside metals each face has its own zero, its vacuum level, so a change of binding energy between faces includes that of their potentials, and spectra wouldn't show it as it stands. Members can differ in their site and coverage, and their own records have the known errors."], "members": [{"member": "hydroxylated monoclinic HfO₂(-111), with 2.3 terminal OH and 2.3 bridging OH per nm²", "note": "1s of C in C6H18HfN3, bonded to 3 H and N; its sort is unchecked against measurements", "r²SCAN": 290.73, "HSE06": 290.77, "PBEsol": 290.7}, {"member": "α-cristobalite SiO₂(101) with 4.9 single silanols per nm²", "note": "1s of C in C6H18HfN3, bonded to 3 H and N; its own record has a doubt; its sort is unchecked against measurements", "r²SCAN": 290.79, "HSE06": 290.81, "PBEsol": 290.75}, {"member": "β-Si₃N₄(0001) with 6.0 NH₂ and 6.0 NH per nm²", "note": "1s of C in C6H18HfN3, bonded to 3 H and N; its sort is unchecked against measurements", "r²SCAN": 289.22, "HSE06": 289.23, "PBEsol": 289.21}], "agreement": {"margin": 0.1, "all methods": {"on_each_member's_sign": {"agree": 3, "disagree": 0}, "on_each_pair's_order": {"agree": 2, "disagree": 0, "too_close_to_tell": 1}}, "HSE06 against r²SCAN": {"on_each_member's_sign": {"agree": 3, "disagree": 0}, "on_each_pair's_order": {"agree": 2, "disagree": 0, "too_close_to_tell": 1}, "mean_difference": 0.0233, "mean_absolute_difference_as_percent_of_the_mean_size": 0.0, "mean_absolute_difference_in_changes_between_members_as_percent_of_their_mean_size": 1.9}, "PBEsol against r²SCAN": {"on_each_member's_sign": {"agree": 3, "disagree": 0}, "on_each_pair's_order": {"agree": 2, "disagree": 0, "too_close_to_tell": 1}, "mean_difference": -0.0267, "mean_absolute_difference_as_percent_of_the_mean_size": 0.0, "mean_absolute_difference_in_changes_between_members_as_percent_of_their_mean_size": 1.9}}}, {"quantity": "shift from the substrate's own line, of a surface atom that the species has changed, in eV", "methods_and_checks": ["Plane-wave PAW DFT in VASP 6.6.1, as the difference of total energies with and without a core hole, corrected on a surface for the hole's periodic images. Each functional takes the same structure, which r²SCAN+rVV10 in our DFT code relaxed, mostly from a learned potential's proposal. Each element's binding energies are tied to one measured line, so the functionals' agreement on their size shows little, and it's their changes between members that test them. The runs have a frozen core, and on our test molecules r²SCAN's 2p shifts of Al, Si, P and S were on average 6 to 7% larger than all-electron PySCF's, by up to 0.6 eV, and some metals' were off by as large a share or more. A small shift whose initial- and final-state parts nearly cancel can be off by a larger one. A member with unlike atoms of an element gives the sort that its note names. Unless the quantity names an element, that atom can be of another element from one member to the next, as the one that binds comes first. Outside metals each face has its own zero, its vacuum level, so a change of binding energy between faces includes that of their potentials, and spectra wouldn't show it as it stands. Members can differ in their site and coverage, and their own records have the known errors."], "members": [{"member": "hydroxylated monoclinic HfO₂(-111), with 2.3 terminal OH and 2.3 bridging OH per nm²", "note": "4f7/2 of surface Hf bonded to 6 O, and to N of the species; its sort is unchecked against measurements", "r²SCAN": -0.03, "HSE06": 0.0, "PBEsol": -0.05}, {"member": "α-cristobalite SiO₂(101) with 4.9 single silanols per nm²", "note": "1s of surface O bonded to Si, and to Hf of the species; its own record has a doubt; its sort is unchecked against measurements", "r²SCAN": -1.59, "HSE06": -1.59, "PBEsol": -1.53}, {"member": "β-Si₃N₄(0001) with 6.0 NH₂ and 6.0 NH per nm²", "note": "1s of surface N bonded to H and Si, and to Hf of the species; its sort is unchecked against measurements", "r²SCAN": -0.17, "HSE06": -0.15, "PBEsol": -0.16}], "agreement": {"margin": 0.1, "all methods": {"on_each_member's_sign": {"agree": 2, "disagree": 0, "too_close_to_tell": 1}, "on_each_pair's_order": {"agree": 3, "disagree": 0}}, "HSE06 against r²SCAN": {"on_each_member's_sign": {"agree": 2, "disagree": 0, "too_close_to_tell": 1}, "on_each_pair's_order": {"agree": 3, "disagree": 0}, "mean_difference": 0.0167, "mean_absolute_difference_as_percent_of_the_mean_size": 2.8, "mean_absolute_difference_in_changes_between_members_as_percent_of_their_mean_size": 1.9}, "PBEsol against r²SCAN": {"on_each_member's_sign": {"agree": 2, "disagree": 0, "too_close_to_tell": 1}, "on_each_pair's_order": {"agree": 3, "disagree": 0}, "mean_difference": 0.0167, "mean_absolute_difference_as_percent_of_the_mean_size": 5.0, "mean_absolute_difference_in_changes_between_members_as_percent_of_their_mean_size": 5.1}}}]}